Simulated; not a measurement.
{"formula": "YScPdPt", "space_group": "F-43m", "property": "plasma frequency and Fermi velocity", "method": {"name": "r²SCAN", "program": "The DFT code and BoltzTraP2 26.3.1", "known_error": "In our tests on 28 metals, its plasma frequencies missed the measured ones by 13% in the median and were mostly too high, most of all in the magnets Fe and FeSn, at 1.7 and 2.6 times the measured."}, "notes": ["BoltzTraP2 interpolated the bands from 104 irreducible k-points. The sums over the Fermi surface are at 300 K, without spin–orbit coupling. The plasma frequency is Drude's, unscreened. All electrons are taken to have one mean free path λ, which isn't calculated. Correlations that make electrons heavier are left out."], "structure": {"cell": {"a": 6.786}, "sites": [["Y", "4a", 0, 0, 0], ["Sc", "4b", 0.5, 0.5, 0.5], ["Pd", "4c", 0.25, 0.25, 0.25], ["Pt", "4d", 0.75, 0.75, 0.75]], "relaxed_in": "r²SCAN", "starting_structure": "a calculated one from the Alexandria database"}, "values": {"plasma_frequency_eV": 5.97, "rms_fermi_velocity_1e5_m_per_s": 6.75, "resistivity_times_mean_free_path_1e-16_ohm_m2": 9.55}, "ground_state": {"method": "r²SCAN", "program": "dft", "energy_above_hull_meV_per_atom": 60, "magnetic_order": "none"}, "notes_on_the_results": {"notes": ["On their own k-mesh, these sums have 0.58 states per eV and atom at the Fermi level."]}, "run_times": {"this_property": ["r²SCAN single point with band energies, 3 runs (4 atoms, 8×8×8 k-mesh): from 11 s (bands at 45 k-points) to 34 s (bands at 320 k-points) on 4 vCPUs (Intel Xeon), summing to 60 s.", "BoltzTraP2, band interpolation and Boltzmann transport, 2 runs (4 atoms, 4 bands): 9 s (104 irreducible k-points) and 10 s (45 irreducible k-points) on 4 vCPUs (Intel Xeon).", "Together these used 5.3 vCPU-minutes."]}}